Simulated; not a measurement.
{"formula": "Ca5MgTe6", "space_group": "C2/m", "property": "point defect", "of": {"defect": "Li on Ca's site", "site": ["Ca", "2a", 0, 0, 0]}, "method": {"name": "HSE06 supercell at one k-point, with the atoms held where r²SCAN+rVV10 left them after a search in PBEsol, and corrected for its size", "program": "VASP 6.6.1, with our DFT code for the band gap and the permittivities, and pydefect 0.10.1 for the correction", "known_error": "Only two deep acceptors' levels were checked, which were 0.06 and 0.13 eV deeper than measured; it binds localised holes less deeply than our study in r²SCAN, by up to 2 eV in the widest gaps."}, "notes": ["Only the nearest neighbours are listed, so longer bonds may be left out.", "A shallow level's depth isn't the hybrid's own, since the model takes its mass and permittivity from the study in r²SCAN.", "The remaining notes are on the crystal's structure and ground state.", "The gap in r²SCAN+rVV10 is typically 20 to 30% too narrow, by our tests.", "With spin–orbit coupling a gap in r²SCAN+rVV10 is usually too narrow, so it needn't be nearer the real one than the gap without."], "caution": "Some of these results are doubtful; see the notes after them.", "structure": {"cell": {"a": 7.693, "b": 13.328, "c": 7.691, "beta": 109.49}, "sites": [["Ca", "2a", 0, 0, 0], ["Ca", "4g", 0, 0.3307, 0], ["Ca", "4h", 0, 0.166, 0.5], ["Mg", "2d", 0, 0.5, 0.5], ["Te", "4i", 0.2592, 0, 0.7438], ["Te", "8j", 0.2425, 0.3384, 0.7435]], "relaxed_in": "r²SCAN+rVV10", "starting_structure": "a calculated one from the Alexandria database"}, "values": {"host_band_gap_eV": 2.37, "stable_charges": [0, -1], "further_charges_may_be_stable": true, "transition_levels": [{"charges": "0/-1", "above_valence_band_eV": 0.04, "below_conduction_band_eV": 2.34, "kind": "shallow acceptor"}]}, "ground_state": {"method": "r²SCAN+rVV10", "program": "our DFT code", "energy_above_hull_meV_per_atom": 21, "magnetic_order": "none"}, "repeats": [{"of": "the study of a defect in HSE06", "report": ["Our DFT code repeated one HSE06 run for each charge that counts, on the structure that was picked from VASP's runs, with its own PAW files. Counting from the valence-band top, it has (0/−1) shallow, about 0.036 eV from the valence-band top by a hydrogen-like model (shallow, about 0.036 eV from the valence-band top by a hydrogen-like model). VASP's values are in brackets. Any hydrogen-like estimate comes from our DFT code's own mass. The gap, the step from the supercell's k-point to the true valence-band top and the permittivity weren't repeated. Our DFT code's orbitals weren't examined, so VASP's runs decide which states count. A shallow level is a hydrogen-like estimate, and the search for a deeper state wasn't repeated.", "VASP finds no donor level, and the states that our DFT code repeated give none."], "run_times": {"this_calculation": ["Our DFT code, HSE06 single point, 3 runs (48 atoms, 1 k-point): from 94 s (charged cell) to 3.3 min on 16 vCPUs, summing to 6.7 min.", "pydefect, finite-size charge corrections: 2 s on 4 vCPUs (Intel Xeon).", "Our DFT code, r²SCAN+rVV10 single point with band energies (12 atoms, 4×4×4 k-mesh, bands at 26 k-points): 16 s on 16 vCPUs (Intel Xeon).", "Together these used 1.9 vCPU-hours."]}}], "notes_on_the_results": {"notes": ["Charges from +1 to −1 were calculated, in a supercell of 48 atoms whose images lie 11.8 Å apart. There, at one mean-value k-point, away from Γ, VASP relaxed eleven defect structures with PBEsol, and then, with r²SCAN+rVV10, the best at each charge that the defect held. A relaxation stops, often at its first step in the second functional, once it is predicted to gain under 4 meV more in the first or 8 meV in the second, and that gain is counted. One that runs out of steps may have up to 50 meV left. The size correction (after Kumagai and Oba) uses a static permittivity of 13.2 to 13.5 by axis. Of three sites it is on the one that is lowest at a charge of −1, by 0.01 and 0.05 eV in PBEsol. Its other charges were started only there, and on another site its levels may differ.", "VASP then ran HSE06 on two of the defect's structures and on the perfect cell, with the atoms held. Those are the states that were stable in r²SCAN or might become so, and the hybrid hasn't tested any other charge. The valence-band top is the perfect cell's highest level, moved by r²SCAN's step from its k-point to the true top, and the gap of 2.4 eV is HSE06's by our DFT code. These values leave out spin–orbit coupling, which narrows the ground state's gap by 0.27 eV.", "As the Fermi level rises through the gap, the defect's charge goes from 0 to −1. (0/−1) is shallow: no deeper state of its hole was found, and a hydrogen-like model with a calculated band mass of 0.48 free-electron masses binds it by roughly 0.036 eV. No positive state was found to be stable in the gap (but no starting structure put a second hole into the first one's distortion).", "Counting from the valence-band top, the study from r²SCAN+rVV10's energies, in the same gap, has (0/−1) at 0.16 eV. That study's energy at a charge of 0 isn't plain r²SCAN's, whose self-interaction tends to spread a carrier. The trapped hole's energy is taken from its orbital, as calculated in the same structure without that carrier.", "At a charge of −1, it has 6 Te at 3.08 to 3.30 Å, where Ca had 6 Te at 3.14 to 3.24 Å."]}, "run_times": {"this_property": ["Our DFT code, r²SCAN single point, 2 runs (12 atoms): 12 s (3×3×3 k-mesh) and 20 s (5×5×5 k-mesh) on 4 vCPUs (AMD EPYC).", "Our DFT code, r²SCAN single point with band energies (12 atoms, 3×3×3 k-mesh, bands at 73 k-points): 13 s on 16 vCPUs (AMD EPYC).", "Our DFT code, r²SCAN single point with band energies, 2 runs (12 atoms, 3×3×3 k-mesh): 17 s (bands at 23 k-points) and 18 s (bands at 32 k-points) on 4 vCPUs (AMD EPYC).", "Our DFT code, HSE06 single point with band energies, 2 runs (12 atoms, 3×3×3 k-mesh): 82 s (bands at 1 k-point) and 2.7 min (bands at 3 k-points) on 16 vCPUs (AMD EPYC).", "Our DFT code, r²SCAN single point with band energies (12 atoms, 4×4×4 k-mesh, bands at 4 k-points): 11 s on 4 vCPUs (AMD EPYC).", "Our DFT code, r²SCAN DFPT Γ-point phonons, permittivity and Born charges with their ground state (12 atoms, 36 k-points, further k-points of its own for the field's response): 73 s on 16 vCPUs (AMD EPYC).", "pydefect, finite-size charge corrections, 17 runs: 2 to 4 s each on 4 vCPUs, summing to 39 s.", "Its runs, timed or not, include those on the perfect crystal, and the semilocal search for the defect's structures."]}}